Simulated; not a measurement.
{"formula": "GeSb4S7", "space_group": "P2_1/m", "property": "point defect", "of": {"defect": "As on Ge's site"}, "method": {"name": "HSE06 supercell at one k-point, with the atoms held where r²SCAN+rVV10 left them after a search in PBEsol, and corrected for its size", "program": "VASP 6.6.1, with our DFT code for the band gap and the permittivities, and pydefect 0.10.1 for the correction", "known_error": "Twenty donors' levels were 0.13 eV from measured ones on average, but the eight deeper than 0.1 eV were 0.3 off and the worst 1.2."}, "notes": ["Charges from +1 to −1 were calculated, in a supercell of 72 atoms whose images lie 11.3 Å apart. There, at one mean-value k-point, away from Γ, VASP relaxed eleven defect structures with PBEsol, and then, with r²SCAN+rVV10, the best at each charge that the defect held. A relaxation stops, often at its first step in the second functional, once it is predicted to gain under 4 meV more in the first or 8 meV in the second, and that gain is counted. One that runs out of steps may have up to 50 meV left. The size correction (after Kumagai and Oba) uses a static permittivity of 11 to 90 by axis.", "Only the nearest neighbours are listed, so longer bonds may be left out.", "The remaining notes are on the crystal's structure and ground state.", "The gap in r²SCAN+rVV10 is typically 20 to 30% too narrow, by our tests."], "caution": "The crystal's structure or ground state is in some doubt; see the notes after the results.", "values": {"host_band_gap_eV": 1.63, "stable_charges": [1, -1], "transition_levels": [{"charges": "+1/-1", "above_valence_band_eV": 1.48, "below_conduction_band_eV": 0.15}]}, "structure": {"cell": {"a": 11.343, "b": 3.814, "c": 13.97, "beta": 104.97}, "sites": [["Ge", "2e", 0.1377, 0.25, 0.2924], ["Sb", "2e", 0.4245, 0.25, 0.8759], ["Sb", "2e", 0.555, 0.25, 0.613], ["Sb", "2e", 0.8378, 0.25, 0.0272], ["Sb", "2e", 0.8479, 0.25, 0.4515], ["S", "2e", 0.0099, 0.25, 0.6088], ["S", "2e", 0.026, 0.25, 0.8923], ["S", "2e", 0.261, 0.25, 0.4617], ["S", "2e", 0.3926, 0.25, 0.0434], ["S", "2e", 0.5409, 0.25, 0.3172], ["S", "2e", 0.7386, 0.25, 0.7524], ["S", "2e", 0.7467, 0.25, 0.1744]], "relaxed_in": "r²SCAN+rVV10", "starting_structure": "a guess, made by putting other elements into another crystal's structure, and relaxing or resizing it with learned potentials"}, "ground_state": {"method": "r²SCAN+rVV10", "program": "our DFT code", "energy_above_hull_meV_per_atom": 25, "magnetic_order": "none"}, "notes_on_the_results": {"notes": ["VASP then ran HSE06 on three of the defect's structures and on the perfect cell, with the atoms held. Those are the states that were stable in r²SCAN or might become so, and the hybrid hasn't tested any other charge. The valence-band top is the perfect cell's highest level, moved by r²SCAN's step from its k-point to the true top, and the gap of 1.6 eV is HSE06's by our DFT code. These values leave out spin–orbit coupling, which narrows the ground state's gap by 0.03 eV.", "As the Fermi level rises through the gap, the defect's charge goes from +1 to −1. (+1/−1) lies 1.48 eV above the valence-band top and 0.15 eV below the conduction-band bottom. It takes more than one electron at once (negative U), and there the charge 0 lies 0.14 eV higher by a hydrogen-like estimate.", "Counting from the valence-band top, the study from r²SCAN+rVV10's energies, in the same gap, has (+1/−1) at 1.35 eV.", "At a charge of +1, it has 3 S at 2.26 to 2.38 Å, where Ge had 3 S at 2.42 to 2.54 Å. At a charge of −1, it has 2 S at 2.30 Å, where Ge had 3 S at 2.42 to 2.54 Å (of which 1 S is now 3.34 Å away), and lies 0.9 Å off the site.", "At a charge of −1 the extra electrons spread widely from each of the search's usual starting structures that settled in PBEsol, whose conduction band lies too low. So four distorted starting structures were relaxed again at a k-point where that band lies 0.20 eV higher. The lowest structure that kept those electrons localised was relaxed in r²SCAN+rVV10 at the usual k-point, and kept them there too.", "The remaining notes are on the crystal's structure and ground state.", "Learned potentials relaxed some other structures of this formula and put them higher, and DFT didn't calculate them, so one may still be lower."]}, "run_times": {"this_property": ["Our DFT code, r²SCAN single point (24 atoms, 18 k-points): 16 s on 4 vCPUs (AMD EPYC).", "Our DFT code, r²SCAN single point (24 atoms, 72 k-points): 10 s on 16 vCPUs (AMD EPYC).", "Our DFT code, r²SCAN single point with band energies, 3 runs (24 atoms): from 12 s (42 k-points, bands at 4 k-points) to 15 s (18 k-points, bands at 26 k-points) on 16 vCPUs (AMD EPYC), summing to 42 s.", "Our DFT code, HSE06 single point with band energies (24 atoms, 30 k-points, bands at 4 k-points): 5.1 min on 32 vCPUs (AMD EPYC).", "Our DFT code, r²SCAN DFPT Γ-point phonons, permittivity and Born charges with their ground state (24 atoms, 42 k-points, further k-points of its own for the field's response): 3.6 min on 16 vCPUs (AMD EPYC).", "Our DFT code, r²SCAN DFPT Γ-point phonons with their ground state (24 atoms, 160 k-points): 11 min on 16 vCPUs (AMD EPYC).", "pydefect, finite-size charge corrections, 13 runs: 2 to 4 s each on 4 vCPUs, summing to 34 s.", "Its runs, timed or not, include those on the perfect crystal, and the semilocal search for the defect's structures."]}}